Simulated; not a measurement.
{"property": "capture of carriers at a defect's level", "host": "wurtzite GaN", "formula": "GaN", "space_group": "P6_3mc", "defect": "Cd on a site of Ga next to an interstitial F", "symbol": "Cd_Ga–F_i", "level": "(+1/0)", "series": ["Capture at the levels of Cd_Ga–F_i in wurtzite GaN", "Capture at the (+1/0) level of Cd_Ga in wurtzite GaN, alone and with a neighbouring defect", "Capture at the (+1/0) level of F_i in wurtzite GaN, alone and with a neighbouring defect"], "method": "Every value is calculated by DFT, and not measured, in our plane-wave PAW DFT code. Each is under its method's name: the screened hybrid HSE06; DD-r²SCAN, which is r²SCAN with a share of 1/ε∞ = 0.184 of unscreened exact exchange; the middle-range hybrid HISS; or plain r²SCAN, whose gap is too narrow. The cell has 156 sites, on r²SCAN's lattice, with one mean-value k-point and smooth cutoffs centred on 510 eV (HSE06 and HISS) and 570 eV (DD-r²SCAN and r²SCAN). Each charge's start came from a search of many sites, shapes and spins in r²SCAN and HSE06, on an earlier build. HSE06 relaxed those starts. To find two states that a downhill path joins, one charge's structure is then given the other charge and relaxed. Each method relaxed both states at those spins, and followed each along the line through the minima, with closed shells kept unpolarised. Lower electronic states were searched for at both minima's structures, and not at the other points. The points take a looser SCF tolerance than the default, which moved a test's energy by under 0.2 meV. Where the carrier leaves its orbital on the defect, the difference of the two curves is extended as a straight line. Levels have Kumagai and Oba's correction (Phys. Rev. B 89, 195205), and count from that method's own band edges. The ions beyond the cell are added, as a second vibration that a point charge displaces, to the relaxation energies, Huang–Rhys factors, light, barriers and cross-sections. Cross-sections follow Alkauskas, Yan and Van de Walle (Phys. Rev. B 90, 075202), on each method's anharmonic curves. All take HSE06's electron–phonon coupling with the bands within 26 meV of the edge, uncorrected for the cell's charge, and a point charge's Sommerfeld factor at HSE06's harmonic mean mass. That analysis is by our own code. There is no spin–orbit coupling, dispersion term, vibrational entropy or narrowing of the gap by vibrations.", "lab_check": {"result": "This kind missed most of the marks that were set before it was compared with measurements. Only its levels passed. The figures are HSE06's, mostly for Si, Ge and GaN, and no gate oxide or silicon nitride was checked.", "levels": "Passed in HSE06 and DD-r²SCAN, and missed in the other two. 55 of 57 were found, and missed by 0.13 eV on average (10% of the gap), and by up to 0.67. DD-r²SCAN's missed by 0.13, HISS's by 0.18 and r²SCAN's by 0.28. Differences within a host missed by 0.14 eV, which is 90% of their mean size, though those over 0.2 eV had the right sign in 93% of pairs. The only three in oxides (Ga₂O₃ and ZnO) were all about 0.4 eV too shallow (34 to 71% of their depth). HSE06's gaps of GaN and AlN are 8% too narrow, and the other hybrids' 5 to 16% too wide. Oxides' gaps may be further off.", "relaxation_energies": "Missed. 20 were too large by 0.17 eV on average (53% of the measured mean), as an offset and not a factor, and the other hybrids' were larger still. In GaN about 0.07 eV of that comes from how the measured ones are defined. Changes within a host were good to 28%, and those over 0.1 eV had the right sign in 96% of pairs. Ten phonon energies were 37% too low, largely as they leave out the ions beyond the cell.", "light": "Missed. All 16 energies were too low, by 0.45 eV on average (17%; DD-r²SCAN's missed by 12% and HISS's by 11%) and by up to 1.3 in ZnO, though changes over 0.2 eV within a host all had the right sign. Ten widths in GaN were within 11% on average, but their order was unreliable.", "cross_sections": "Missed badly. 30 of 44 got a value. The 16 that release under three times their relaxation energy were off by a median factor of 10, and by up to 10⁵. The other 14 were off by a median factor of about 6,000, and by up to 10¹⁰ or more, nearly all too low, as were all 7 at attractive centres.", "barriers": "Missed. The cross-sections' own had a value for only 11, which missed by 0.02 eV on average, or as much as their size. Of the 16 classical barriers on the curves, 8 were under 0.1 eV, and the rest were 0.12 to 2.3 eV. So a high barrier or a small cross-section here doesn't show that the real capture is slow."}, "known_error": "A random sample, of 69 levels of 25 defects, was repeated in HSE06 in a cell about twice as large, at one k-point. In gaps over 2 eV the levels moved by 0.3% of the gap on average, the relaxation energies by 1.5% of their mean and the barriers by 5% of theirs. In narrower gaps those were 1.3%, 7% and 27%, the last mostly in a few cases. Cross-sections typically moved under twofold, but at worst by over 10⁵ (in Ge). By the later, fuller set of those repeats, about one in nine distances between the minima, and one in seven Huang–Rhys factors, moved by 10% or more. Searching 26 crossings in all coordinates changed their barriers by about 20% of their mean, and lowered 5 by over 0.1 eV. In a small cell, VASP's HSE06 repeated 172 sums of the two relaxation energies to 0.3% of their mean in the wider gaps, and to 0.5% in the narrower. In one more it ended in another electronic state, and was 55% higher. A barrier that rests on an extended curve is rough. Searching 61 defects again, with three times the random moves, found a lower state at 7 of their 183 stable charges (4%).", "definitions": "Q is the mass-weighted distance along the straight line from the higher charge's minimum (x = 0) to the lower's (x = 1). A charge's relaxation energy is its energy at the other's structure above its own minimum. Its phonon energy is from the cell's curvature along Q about that minimum, and its Huang–Rhys factor counts the phonons in its relaxation. A barrier on the curves is the least classical energy at which the two states meet, with the carrier at its band's edge. Tunnelling or a crossing off the line can make a real activation energy far lower, and a repulsive centre's field adds to it. Marcus's is (released − λ)²/4λ, for the mean relaxation energy λ, where the two are within twofold. A capture is inverted if it releases more than the final charge's relaxation energy. Light's energies are vertical ones, between the level and that band's edge. They're given where they lie in the gap and both charges keep the carrier on the defect, and don't show that it glows. A width is at half height, for a Gaussian. It takes one vibration along the line for all those in the cell, and so is narrower than they would give wherever soft and stiff ones both take part. A cross-section is for direct capture by many phonons alone, into one final structure, and is the coefficient over √(3kT/m), with the density-of-states mass. It leaves out capture through excited or hydrogen-like states, other vibrations, Auger capture and light, so a real one can be far larger. The carrier is taken to be in its band, though many oxides trap holes by themselves. A host's atom between the sites, with an empty site beside it, has sometimes just swung aside by about 1 Å, with its bonds whole. A small v is a vacancy.", "notes_with_values_in_HSE06_unless_they_name_another_method": ["Some of these results are doubtful; see the notes after them."], "band_gap_eV": {"HSE06": 3.21, "DD-r²SCAN": 3.69, "HISS": 4.06, "r²SCAN": 2.36}, "level_above_valence_band_eV": {"HSE06": 0.24, "DD-r²SCAN": 0.49, "HISS": 0.49, "r²SCAN": -0.05}, "distance_between_the_minima_u½Å": {"HSE06": 1.43, "DD-r²SCAN": 1.52, "HISS": 1.71, "r²SCAN": 1.04}, "longest_move_of_an_atom_Å": {"HSE06": 0.07, "DD-r²SCAN": 0.08, "HISS": 0.09, "r²SCAN": 0.06}, "part_of_each_relaxation_energy_from_ions_beyond_the_cell_eV": 0.14, "states": [{"charge": 1, "net_spin_μB": 1, "structure_in_HSE06": "One Cd lies 0.32 Å from a 4-fold site of Ga, with 4 N at 2.11 to 2.29 Å and 1 F at 2.31 Å. One F lies 0.85 Å from a 4-fold site of N, with 1 N at 1.48 Å, 1 Ga at 1.93 Å and 1 Cd at 2.31 Å. Those two atoms are 2.31 Å apart. Of the host's other atoms, these have drawn apart: Ga–N from 1.95 to 3.26 Å.", "relaxation_is_a_rough_one_from_an_extended_curve_in": "r²SCAN", "relaxation_energy_eV": {"HSE06": 0.38, "DD-r²SCAN": 0.42, "HISS": 0.53, "r²SCAN": 0.25}, "phonon_energy_meV": {"HSE06": 32, "DD-r²SCAN": 32, "HISS": 33, "r²SCAN": 27}, "Huang_Rhys_factor": {"HSE06": 8.9, "DD-r²SCAN": 10.0, "HISS": 13.0, "r²SCAN": 5.4}}, {"charge": 0, "net_spin_μB": 0, "structure_in_HSE06": "One Cd lies 0.36 Å from a 4-fold site of Ga, with 4 N at 2.12 to 2.35 Å and 1 F at 2.34 Å. One F lies 0.89 Å from a 4-fold site of N, with 1 N at 1.49 Å, 1 Ga at 1.91 Å and 1 Cd at 2.34 Å. Those two atoms are 2.34 Å apart. Of the host's other atoms, these have drawn apart: Ga–N from 1.95 to 3.20 Å.", "relaxation_energy_eV": {"HSE06": 0.47, "DD-r²SCAN": 0.52, "HISS": 0.64, "r²SCAN": 0.3}, "phonon_energy_meV": {"HSE06": 38, "DD-r²SCAN": 38, "HISS": 39, "r²SCAN": 35}, "Huang_Rhys_factor": {"HSE06": 10.0, "DD-r²SCAN": 12.0, "HISS": 14.0, "r²SCAN": 6.1}}], "electron_capture": {"reaction": "Cd_Ga–F_i(+1) + e⁻ → Cd_Ga–F_i(0)", "centre": "attractive", "energy_released_eV": {"HSE06": 2.98, "DD-r²SCAN": 3.2, "HISS": 3.57, "r²SCAN": 2.41}, "barrier_on_the_curves_eV": {"DD-r²SCAN": "over 2.5", "HISS": "over 2.5"}, "Marcus's_barrier_eV": {"HSE06": "over 2.5", "DD-r²SCAN": "over 2.5", "HISS": "over 2.5", "r²SCAN": "over 2.5"}, "emitted_light_eV": {"HSE06": 2.5, "DD-r²SCAN": 2.68, "HISS": 2.93, "r²SCAN": 2.11}, "its_width_at_0_K_eV": {"HSE06": 0.38, "DD-r²SCAN": 0.4, "HISS": 0.43, "r²SCAN": 0.33}, "absorbed_light_that_frees_the_carrier_eV": {"DD-r²SCAN": 3.62}, "doubts_on_the_cross_section": "In HSE06 the capture releases over three times its relaxation energy, where one vibration gives far too little, and other routes usually take over. An attractive centre often captures much faster through its hydrogen-like states.", "direct_multiphonon_cross_section_at_300_K_cm²": {"HSE06": "under 1e-24", "DD-r²SCAN": "under 1e-24", "HISS": "under 1e-24", "r²SCAN": "under 1e-24"}, "in_HSE06": {"coupling_eV_per_u½Å": 0.0044, "coupling_taken_at": "Cd_Ga–F_i(0)", "Sommerfeld_factor_at_300_K": 7.4}}, "hole_capture": {"reaction": "Cd_Ga–F_i(0) + h⁺ → Cd_Ga–F_i(+1)", "centre": "neutral", "energy_released_eV": {"HSE06": 0.24, "DD-r²SCAN": 0.49, "HISS": 0.49, "r²SCAN": -0.05}, "barrier_rests_on_an_extended_curve_in": "DD-r²SCAN and r²SCAN", "barrier_on_the_curves_eV": {"HSE06": 0.02, "DD-r²SCAN": 0.0, "HISS": 0.0, "r²SCAN": 0.09}, "Marcus's_barrier_eV": {"HSE06": 0.02, "DD-r²SCAN": 0.0, "HISS": 0.0, "r²SCAN": 0.09}, "emitted_light_eV": {"DD-r²SCAN": 0.07}, "absorbed_light_that_frees_the_carrier_eV": {"HSE06": 0.71, "DD-r²SCAN": 1.01, "HISS": 1.13, "r²SCAN": 0.25}, "direct_multiphonon_cross_section_at_300_K_cm²": {"HSE06": 4.2e-16, "DD-r²SCAN": 7.9e-16, "HISS": 8.9e-16, "r²SCAN": 6e-18}, "its_range_among_the_hybrids_in_decades": 0.3, "in_HSE06": {"coupling_eV_per_u½Å": 0.0091, "coupling_taken_at": "Cd_Ga–F_i(+1)", "Sommerfeld_factor_at_300_K": 1.0, "coefficient_at_300_K_cm³_per_s": 4.3e-09, "cross_section_cm²": {"150 K": 6.6e-16, "450 K": 3.2e-16}, "its_activation_energy_near_300_K_eV": -0.02}}, "agreement_between_methods": {"the_level_lies": {"in the gap's lower half": "HSE06, DD-r²SCAN and HISS", "outside the gap": "r²SCAN"}, "the_lower_barrier_on_the_curves_is": {"the hole's": "HSE06, DD-r²SCAN, HISS and r²SCAN"}, "the_electron's_capture_is": {"inverted": "HSE06, DD-r²SCAN, HISS and r²SCAN"}, "the_hole's_capture_is": {"not inverted": "HSE06, HISS and r²SCAN", "inverted": "DD-r²SCAN"}, "range_of_λ_among_the_hybrids_as_percent_of_its_mean": 32}, "atoms_in_HSE06": {"orbital_that_takes_the_carrier": "By Löwdin's projections at x = 0.5 and one k-point, which can make like atoms differ, it has 46% on N4 (mostly p), 10% on N1 (mostly p), 5% on N7 (mostly p), 5% on N6 (mostly p) and 5% on Cd1 (mostly d), and 7% on the half of the atoms that is furthest from the defect.", "bonds_and_near_distances_that_change_most_Å_from_+1_to_0": ["N4–Cd1 2.194 → 2.120", "N4–Ga2 1.959 → 1.897", "N4–Ga3 1.956 → 1.897", "N1–Cd1 2.290 → 2.349", "Ga4–N4 1.946 → 1.897", "N2–Cd1 2.111 → 2.142"], "columns": "atom | place at x = 0, in Å from the defect's middle | move to x = 1, in Å | moments at x = 0 and 1, in μB | Bader charges likewise", "nearest_atoms": ["Cd1 | -0.76 0.40 0.77 | -0.01 0.01 0.07 | 0.07 0.00 | 1.08 1.06", "F1 | 0.76 -0.40 -0.77 | -0.05 0.00 -0.01 | 0.01 0.00 | -0.55 -0.56", "N1 | 1.22 -0.73 0.59 | 0.03 -0.02 -0.05 | 0.10 0.00 | -0.76 -0.81", "Ga1 | 1.06 -0.65 -2.67 | 0.00 0.00 0.02 | 0.00 0.00 | 1.74 1.74", "N2 | -2.30 -0.76 -0.10 | 0.00 0.01 -0.02 | 0.03 0.00 | -1.62 -1.64", "N3 | -0.51 2.31 -0.09 | 0.00 0.00 -0.02 | 0.03 0.00 | -1.62 -1.64", "N4 | -0.51 0.26 2.95 | -0.02 0.01 -0.01 | 0.52 0.00 | -1.35 -1.65", "N5 | -0.59 0.31 -2.74 | 0.00 0.00 -0.02 | 0.00 0.00 | -1.67 -1.67", "Ga2 | -2.18 -0.71 3.28 | 0.05 0.03 0.02 | 0.01 0.00 | 1.68 1.69", "Ga3 | -0.51 2.19 3.27 | -0.01 -0.06 0.02 | 0.01 0.00 | 1.69 1.69", "Ga4 | 1.15 -0.69 3.29 | -0.06 0.03 -0.02 | 0.01 0.00 | 1.71 1.71", "N6 | -0.52 2.11 5.21 | 0.00 0.02 0.03 | 0.05 0.00 | -1.67 -1.69", "N7 | -2.12 -0.67 5.21 | -0.02 -0.01 0.03 | 0.05 0.00 | -1.66 -1.69"]}, "curves_in_HSE06": {"columns": "x | Q in u½Å | the cell's energy in eV above its own minimum, of Cd_Ga–F_i(+1) | of Cd_Ga–F_i(0). Brackets mark a point that the curve leaves out, as one charge's electrons are changing their state there or before it, and a dash one that wasn't obtained.", "points": ["-3.27 | -4.67 | 2.588 | 5.220", "-2.37 | -3.39 | 1.392 | 3.400", "-1.54 | -2.20 | 0.596 | 2.004", "-0.75 | -1.07 | 0.142 | 0.981", "0.00 | 0.00 | 0.000 | 0.331", "0.25 | 0.36 | 0.015 | 0.188", "0.50 | 0.71 | 0.062 | 0.085", "0.75 | 1.07 | 0.137 | 0.021", "1.00 | 1.43 | 0.236 | 0.000", "1.64 | 2.34 | (0.498) | 0.146", "2.29 | 3.28 | – | 0.610", "2.94 | 4.20 | – | 1.411", "3.60 | 5.15 | – | 2.612"]}, "host_crystal": {"primitive_cell_Å": ["3.1839 0.0000 0.0000", "-1.5920 2.7574 0.0000", "0.0000 0.0000 5.1846"], "supercell_matrix": [[3, -1, 1], [-2, -3, 2], [1, -2, -2]], "nearest_image_Å": 12.6, "means_over_directions_in_r²SCAN": {"optical_permittivity": 5.43, "static_permittivity": 9.95, "mean_longitudinal_optical_phonon_meV": 91}, "masses_of_one_band_and_valley_in_HSE06": {"electron": {"density_of_states": 0.2, "harmonic_mean": 0.2}, "hole": {"density_of_states": 1.4, "harmonic_mean": 0.51}}}, "notes_on_the_results": {"notes_with_values_in_HSE06_unless_they_name_another_method": ["The search for starts, in HSE06 or r²SCAN, met a state well under its own lowest Cd_Ga–F_i(+1), at this charge or another, in which the host had rearranged further or another defect had formed. That state wasn't taken as a start.", "In the search for starts Cd_Ga–F_i(+1) had another spin within 0.1 eV, so its spin is undecided.", "In the search for starts Cd_Ga–F_i(0) had another spin within 0.1 eV, so its spin is undecided.", "In r²SCAN the search's lowest Cd_Ga–F_i(0) had a net spin of 2 μB, but that method's values here are at HSE06's spin.", "In r²SCAN the level lies outside the gap, so one of the two charges would give up its carrier to a band."]}, "run_times": ["HSE06 relaxation and search for lower electronic states in our DFT code, 3 runs (157 atoms): 20 to 29 s each on one H100.", "HSE06 in our DFT code: both charges' relaxations, the points of both curves, and the searches for lower electronic states (157 atoms): 189 s on one H100.", "HSE06 relaxation of the perfect supercell, and band edges in the primitive cell, in our DFT code (156 atoms): 16 s on one H200.", "HSE06 electron–phonon couplings with the band edges in our DFT code (157 atoms): 133 s on one H100.", "DD-r²SCAN in our DFT code: both charges' relaxations, the points of both curves, and the searches for lower electronic states (157 atoms): 245 s on one H100.", "DD-r²SCAN relaxation of the perfect supercell, and band edges in the primitive cell, in our DFT code (156 atoms): 23 s on one H200.", "HISS in our DFT code: both charges' relaxations, the points of both curves, and the searches for lower electronic states (157 atoms): 267 s on one H100.", "HISS relaxation of the perfect supercell, and band edges in the primitive cell, in our DFT code (156 atoms): 27 s on one H200.", "r²SCAN in our DFT code: both charges' relaxations, the points of both curves, and the searches for lower electronic states (157 atoms): 1,228 s on 32 vCPUs (AMD EPYC 9755).", "r²SCAN relaxation of the perfect supercell, and band edges in the primitive cell, in our DFT code (156 atoms): 24 s on 32 vCPUs (AMD EPYC)."]}